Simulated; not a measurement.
{"formula": "ThMgGe2", "space_group": "I4/mmm", "property": "relaxed structure and formation energy", "method": {"name": "r²SCAN", "program": "our DFT code", "known_error": "On alloys and other crystals with few anions or none in our tests, it missed measured formation enthalpies by 0.05 eV per atom and volumes by 1.5% on average. Its competing phases and elements may have used any of our builds. Put on one zero, their energies agreed within 0.13 meV per atom in nine of ten, but about one magnetic run in fifty ended in another state."}, "notes": ["A learned potential took the relaxation's first steps, and DFT finished it. No distortion of lower symmetry was looked for, except any that an order of spins or orbitals brings, so the crystal may be unstable against one.", "The values with spin–orbit coupling rest on a further run, with no atom moved. All the others leave it out. In our tests on ThN and ThTe, the coupling raised the formation energy by 0.01 eV per atom in our DFT code, but by 0.06 and 0.03 in VASP.", "The hull is built from a list of measured and predicted phases of these elements, in the same method. Most of those were relaxed by a learned potential and then loosely by DFT, which in a few left the potential's cell as it was.", "In our tests the cohesive energies of Th to Cm missed by up to 1 eV per atom.", "The states at the Fermi level are averaged over about 0.1 eV.", "A label such as Ge1 counts that element's sites, in the structure's order.", "The formation energy is relative to fcc Th, hcp Mg and diamond Ge.", "Our list of phases has no other structure of this formula, so none was compared.", "Thorium has no stable isotope, so this crystal is radioactive."], "structure": {"cell": {"a": 4.146, "c": 21.193}, "sites": [["Th", "4e", 0, 0, 0.1074], ["Mg", "4d", 0, 0.5, 0.25], ["Ge", "4c", 0, 0.5, 0], ["Ge", "4e", 0, 0, 0.3356]], "relaxed_in": "r²SCAN", "before_relaxation": {"source": "a calculated one from the Alexandria database", "space_group": "I4/mmm", "cell": {"a": 4.168, "c": 21.03}, "sites": [["Th", "4e", 0, 0, 0.1086], ["Mg", "4d", 0, 0.5, 0.25], ["Ge", "4c", 0, 0.5, 0], ["Ge", "4e", 0, 0, 0.3383]]}}, "values": {"formation_energy_eV_per_atom": -0.588, "energy_above_hull_meV_per_atom": 39, "cohesive_energy_eV_per_atom": 4.44, "band_gap_eV": 0.0, "states_at_fermi_level_per_eV_per_atom": 0.09, "unenhanced_sommerfeld_coefficient_mJ_per_K2_per_mol_of_atoms": 0.21, "density_g_per_cm3": 7.32, "volume_Å3_per_atom": 22.77, "magnetic_order": "none", "formation_energy_with_spin_orbit_eV_per_atom": -0.589, "band_gap_with_spin_orbit_eV": 0.0, "states_at_fermi_level_with_spin_orbit_per_eV_per_atom": 0.09, "dimensions_of_bonding": 3, "is_polar": false, "nearest_neighbours_Å": {"Mg–Ge": 2.75, "Ge–Ge": 2.93, "Th–Ge": 3.08}, "neighbours": {"Th": "8 Ge (4 at 3.08 and 4 at 3.17 Å) and 4 Mg at 3.67 Å", "Mg": "4 Ge at 2.75 Å, 4 Mg at 2.93 Å and 4 Th at 3.67 Å", "Ge1": "4 Ge at 2.93 Å and 4 Th at 3.08 Å", "Ge2": "4 Mg at 2.75 Å and 4 Th at 3.17 Å"}, "lowest_mixture_of_other_formulas": [{"formula": "ThMg2Ge2", "space_group": "P-3m1", "share_of_atoms": 0.625, "formation_energy_eV_per_atom": -0.599, "structure_is_from": "our own calculations"}, {"formula": "ThGe2", "space_group": "Cmmm", "share_of_atoms": 0.375, "formation_energy_eV_per_atom": -0.672, "structure_is_from": "the Materials Project"}], "energy_above_that_mixture_meV_per_atom": 39}, "notes_on_the_results": {"notes": ["The relaxed crystal is itself among the listed phases, one from Alexandria.", "No moments survive from a start with parallel spins.", "It has no gap, as the valence and conduction bands overlap, by at least 0.41 eV.", "With spin–orbit coupling it has no gap, as the valence and conduction bands overlap by at least 0.41 eV. Without it there is none, as they overlap by at least 0.41 eV. The two overlaps come from different k-points, so a change in them needn't all be the coupling's."]}, "run_times": {"relaxation_and_ground_state": ["The learned potential PET-MAD, first guess at the structure, which DFT may not use (8 atoms): 11 s on 4 vCPUs (Intel Xeon).", "Our DFT code, r²SCAN single point, 4 runs (8 atoms): from 13 s (64 k-points, spin-polarised) to 32 s (243 k-points, spin-polarised, light settings) on 4 vCPUs (Intel Xeon), summing to 81 s.", "Our DFT code, r²SCAN relaxation, 2 runs (8 atoms): 20 s (100 k-points, 6 steps) and 42 s (243 k-points, 5 steps) on 4 vCPUs (Intel Xeon).", "Our DFT code, r²SCAN single point with band energies, 3 runs (8 atoms, 256 k-points): from 12 s (bands at 17 k-points) to 30 s (bands at 119 k-points) on 4 vCPUs (Intel Xeon), summing to 65 s.", "Our DFT code, r²SCAN single point with band energies (8 atoms, 256 k-points, bands at 462 k-points): 19 s on 16 vCPUs (Intel Xeon).", "Our DFT code, r²SCAN single point with density of states (8 atoms, 147 k-points, 1,176-point k-mesh for the density of states): 14 s on 4 vCPUs (Intel Xeon).", "Our DFT code, r²SCAN+SOC single point with density of states (8 atoms, 147 k-points, 1,176-point k-mesh for the density of states): 73 s on 16 vCPUs (Intel Xeon).", "Our DFT code, r²SCAN+SOC single point with band energies (8 atoms, 147 k-points, bands at 9 k-points): 15 s on 16 vCPUs (Intel Xeon).", "Together these used 44 vCPU-minutes."]}}